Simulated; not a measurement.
{"formula": "Sr3CaGe2", "space_group": "Ibam", "property": "relaxed structure and formation energy", "method": {"name": "r²SCAN", "program": "dft", "known_error": "On alloys and other crystals with few anions or none in our tests, it missed measured formation enthalpies by 0.05 eV per atom and volumes by 1.5% on average. Its competing phases and elements may have used any of our builds. Put on one zero, their energies agreed within 0.13 meV per atom in nine of ten, but about one magnetic run in fifty ended in another state."}, "notes": ["A learned potential took the relaxation's first steps, and DFT finished it. No distortion of lower symmetry was looked for, except any that an order of spins or orbitals brings, so the crystal may be unstable against one.", "The hull is built from a list of measured and predicted phases of these elements, in the same method. Most of those were relaxed by a learned potential and then loosely by DFT, which in a few left the potential's cell as it was.", "A label such as Sr1 counts that element's sites, in the structure's order.", "The formation energy is relative to fcc Sr (ferromagnetic in r²SCAN, unlike the real metal; the moments lower that metal by about 8 meV per Sr atom), fcc Ca and diamond Ge.", "Our list of phases has no other structure of this formula, so none was compared."], "caution": "Some of these results are doubtful; see the notes after them.", "values": {"formation_energy_eV_per_atom": -0.62, "energy_above_hull_meV_per_atom": 68, "cohesive_energy_eV_per_atom": 3.16, "band_gap_eV": 0.61, "gap_is_direct": false, "least_direct_gap_eV": 0.78, "density_g_per_cm3": 3.63, "volume_Å3_per_atom": 34.19, "magnetic_order": "none", "dimensions_of_bonding": 3, "is_polar": false, "nearest_neighbours_Å": {"Ca–Ge": 3.04, "Sr–Ge": 3.1}, "neighbours": {"Sr1": "4 Ge at 3.20 Å, 6 Sr (2 at 3.56 and 4 at 4.12 Å) and 2 Ca at 3.73 Å", "Sr2": "4 Ge (1 at 3.10, 1 at 3.37 and 2 at 3.76 Å), 2 Ca at 3.71 Å and 6 Sr (4 at 4.12 and 2 at 4.17 Å) [1 more Ge at 4.45 Å]", "Ca": "4 Ge at 3.04 Å, 2 Ca at 3.56 Å and 6 Sr (4 at 3.71 and 2 at 3.73 Å)", "Ge": "2 Ca at 3.04 Å and 6 Sr at 3.10 to 3.76 Å [1 more Sr at 4.45 Å]"}, "lowest_mixture_of_other_formulas": [{"formula": "Sr2Ge", "space_group": "Pnma", "share_of_atoms": 0.5, "formation_energy_eV_per_atom": -0.649, "structure_is_from": "the Materials Project"}, {"formula": "SrCaGe", "space_group": "Pnma", "share_of_atoms": 0.5, "formation_energy_eV_per_atom": -0.728, "structure_is_from": "the Materials Project"}], "energy_above_that_mixture_meV_per_atom": 68}, "structure": {"cell": {"a": 7.453, "b": 15.444, "c": 7.129}, "sites": [["Sr", "4a", 0, 0, 0.25], ["Sr", "8j", 0.1928, 0.3107, 0], ["Ca", "4b", 0.5, 0, 0.25], ["Ge", "8j", 0.2313, 0.6135, 0]], "relaxed_in": "r²SCAN", "before_relaxation": {"source": "a calculated one from the Alexandria database", "space_group": "Ibam", "cell": {"a": 7.425, "b": 15.61, "c": 7.151}, "sites": [["Sr", "4a", 0, 0, 0.25], ["Sr", "8j", 0.1971, 0.3114, 0], ["Ca", "4b", 0.5, 0, 0.25], ["Ge", "8j", 0.2325, 0.6146, 0]]}}, "notes_on_the_results": {"notes": ["With a gap as narrow as this crystal's, r²SCAN can put the wrong valley lowest, as it does in Ge.", "No moments survive from a start with parallel spins.", "The band gap is indirect, from Γ to the zone-boundary point k = (0, 1, 0). The least direct gap lies at Γ. Here k is in the reciprocal axes of the conventional cell.", "At its size, the gap in r²SCAN is typically 20 to 40% too narrow, by our tests, and can be under half the real one."]}, "run_times": {"relaxation_and_ground_state": ["The learned potential PET-MAD, first guess at the structure, which DFT may not use (12 atoms): 17 s on 4 vCPUs (AMD EPYC).", "r²SCAN single point, 2 runs (12 atoms): 15 s (96 k-points) and 18 s (32 k-points, spin-polarised) on 4 vCPUs (AMD EPYC).", "r²SCAN relaxation (12 atoms, 48 k-points, 5 steps): 12 s on 16 vCPUs (AMD EPYC).", "r²SCAN single point with band energies (12 atoms, 72 k-points, bands at 59 k-points): 11 s on 16 vCPUs (AMD EPYC).", "r²SCAN single point with band energies (12 atoms, 72 k-points, bands at 10 k-points): 12 s on 4 vCPUs (AMD EPYC).", "Together these used 10 vCPU-minutes."]}}